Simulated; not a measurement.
{"series": "Ions by the loss of NC4H8 from MMe2(NC4H8), in the gas", "what_changes": "the central atom, M", "about": "These values are gathered from the members' own records, and the series may have further members that aren't given here. A pair of members is compared in the methods that have both. The methods disagree on it if two put it in opposite orders, each by more than any stated margin, and it's otherwise too close to tell if one is within that margin. Signs are counted likewise. A percentage is null where the mean size is within the margin. Agreement between methods doesn't show that they're right.", "quantities": [{"quantity": "the threshold at 0 K of dissociative attachment, with the electron on what is lost, in eV", "methods_and_checks": ["A threshold is the least energy that an electron has to bring for the parts at rest, with no barrier or resonance calculated, and a negative one means that the step gives out energy. Single points in PySCF, in a triple-zeta basis with diffuse functions (quadruple zeta for CCSD(T)), on ωB97X-D3(BJ) structures, with a shared spin–orbit shift and, unless the value is vertical, zero-point energy. A member may never have been made. Each ion has the lowest form that any start reached. Other isomers weren't searched for, and may lie lower. Thresholds of attachment aren't checked against measurements."], "members": [{"member": "e⁻ + BMe2(NC4H8) → BMe2 + NC4H8⁻", "ωB97M-V": 4.86, "PBE0-D3(BJ)": 4.69, "r²SCAN-D4": 4.46, "B2GP-PLYP-D3(BJ)": 4.75, "CCSD(T)": 4.75}, {"member": "e⁻ + AlMe2(NC4H8) → AlMe2 + NC4H8⁻", "ωB97M-V": 3.61, "PBE0-D3(BJ)": 3.38, "r²SCAN-D4": 3.27, "B2GP-PLYP-D3(BJ)": 3.52, "CCSD(T)": 3.51}, {"member": "e⁻ + GaMe2(NC4H8) → GaMe2 + NC4H8⁻", "ωB97M-V": 2.85, "PBE0-D3(BJ)": 2.79, "r²SCAN-D4": 2.66, "B2GP-PLYP-D3(BJ)": 2.92, "CCSD(T)": 2.92}, {"member": "e⁻ + InMe2(NC4H8) → InMe2 + NC4H8⁻", "ωB97M-V": 2.15, "PBE0-D3(BJ)": 2.06, "r²SCAN-D4": 1.91, "B2GP-PLYP-D3(BJ)": 2.17, "CCSD(T)": 2.17}, {"member": "e⁻ + SiMe2(NC4H8) → SiMe2 + NC4H8⁻", "ωB97M-V": 2.25, "PBE0-D3(BJ)": 2.52, "r²SCAN-D4": 2.49, "B2GP-PLYP-D3(BJ)": 2.42, "CCSD(T)": 2.28}], "agreement": {"margin": 0.05, "all methods": {"on_each_member's_sign": {"agree": 5, "disagree": 0}, "on_each_pair's_order": {"agree": 10, "disagree": 0}}, "PBE0-D3(BJ) against ωB97M-V": {"on_each_member's_sign": {"agree": 5, "disagree": 0}, "on_each_pair's_order": {"agree": 10, "disagree": 0}, "mean_difference": -0.056, "mean_absolute_difference_as_percent_of_the_mean_size": 5.2, "mean_absolute_difference_in_changes_between_members_as_percent_of_their_mean_size": 16.4}, "r²SCAN-D4 against ωB97M-V": {"on_each_member's_sign": {"agree": 5, "disagree": 0}, "on_each_pair's_order": {"agree": 10, "disagree": 0}, "mean_difference": -0.186, "mean_absolute_difference_as_percent_of_the_mean_size": 9.0, "mean_absolute_difference_in_changes_between_members_as_percent_of_their_mean_size": 21.1}, "B2GP-PLYP-D3(BJ) against ωB97M-V": {"on_each_member's_sign": {"agree": 5, "disagree": 0}, "on_each_pair's_order": {"agree": 10, "disagree": 0}, "mean_difference": 0.012, "mean_absolute_difference_as_percent_of_the_mean_size": 2.9, "mean_absolute_difference_in_changes_between_members_as_percent_of_their_mean_size": 10.6}, "CCSD(T) against ωB97M-V": {"on_each_member's_sign": {"agree": 5, "disagree": 0}, "on_each_pair's_order": {"agree": 10, "disagree": 0}, "mean_difference": -0.018, "mean_absolute_difference_as_percent_of_the_mean_size": 2.1, "mean_absolute_difference_in_changes_between_members_as_percent_of_their_mean_size": 7.2}}}, {"quantity": "the threshold at 0 K of dissociative ionisation, in eV", "methods_and_checks": ["A threshold is the least energy that an electron has to bring for the parts at rest, with no barrier or resonance calculated, and a negative one means that the step gives out energy. Single points in PySCF, in a triple-zeta basis with diffuse functions (quadruple zeta for CCSD(T)), on ωB97X-D3(BJ) structures, with a shared spin–orbit shift and, unless the value is vertical, zero-point energy. A member may never have been made. Each ion has the lowest form that any start reached. Other isomers weren't searched for, and may lie lower. The check that follows covers only the members that are marked as within it. On 16 measured thresholds of dissociative ionisation (of halomethanes, three hydrides and three carbonyls), ωB97M-V is off by a mean of 0.25 eV (2.1%), which passes the limit of 3% that was set beforehand, as do its trends."], "members": [{"member": "e⁻ + BMe2(NC4H8) → BMe2⁺ + NC4H8 + 2 e⁻", "ωB97M-V": 11.23, "PBE0-D3(BJ)": 11.19, "r²SCAN-D4": 11.02, "B2GP-PLYP-D3(BJ)": 11.28, "CCSD(T)": 11.44}, {"member": "e⁻ + AlMe2(NC4H8) → AlMe2⁺ + NC4H8 + 2 e⁻", "ωB97M-V": 10.1, "PBE0-D3(BJ)": 9.99, "r²SCAN-D4": 9.98, "B2GP-PLYP-D3(BJ)": 10.15, "CCSD(T)": 10.29}, {"member": "e⁻ + GaMe2(NC4H8) → GaMe2⁺ + NC4H8 + 2 e⁻", "ωB97M-V": 9.23, "PBE0-D3(BJ)": 9.11, "r²SCAN-D4": 9.12, "B2GP-PLYP-D3(BJ)": 9.32, "CCSD(T)": 9.49}, {"member": "e⁻ + InMe2(NC4H8) → InMe2⁺ + NC4H8 + 2 e⁻", "ωB97M-V": 8.46, "PBE0-D3(BJ)": 8.29, "r²SCAN-D4": 8.26, "B2GP-PLYP-D3(BJ)": 8.49, "CCSD(T)": 8.63}, {"member": "e⁻ + SiMe2(NC4H8) → SiMe2⁺ + NC4H8 + 2 e⁻", "ωB97M-V": 10.49, "PBE0-D3(BJ)": 10.5, "r²SCAN-D4": 10.42, "B2GP-PLYP-D3(BJ)": 10.59, "CCSD(T)": 10.74}], "agreement": {"margin": 0.05, "all methods": {"on_each_member's_sign": {"agree": 5, "disagree": 0}, "on_each_pair's_order": {"agree": 10, "disagree": 0}}, "PBE0-D3(BJ) against ωB97M-V": {"on_each_member's_sign": {"agree": 5, "disagree": 0}, "on_each_pair's_order": {"agree": 10, "disagree": 0}, "mean_difference": -0.086, "mean_absolute_difference_as_percent_of_the_mean_size": 0.9, "mean_absolute_difference_in_changes_between_members_as_percent_of_their_mean_size": 6.5}, "r²SCAN-D4 against ωB97M-V": {"on_each_member's_sign": {"agree": 5, "disagree": 0}, "on_each_pair's_order": {"agree": 10, "disagree": 0}, "mean_difference": -0.142, "mean_absolute_difference_as_percent_of_the_mean_size": 1.4, "mean_absolute_difference_in_changes_between_members_as_percent_of_their_mean_size": 5.4}, "B2GP-PLYP-D3(BJ) against ωB97M-V": {"on_each_member's_sign": {"agree": 5, "disagree": 0}, "on_each_pair's_order": {"agree": 10, "disagree": 0}, "mean_difference": 0.064, "mean_absolute_difference_as_percent_of_the_mean_size": 0.6, "mean_absolute_difference_in_changes_between_members_as_percent_of_their_mean_size": 2.6}, "CCSD(T) against ωB97M-V": {"on_each_member's_sign": {"agree": 5, "disagree": 0}, "on_each_pair's_order": {"agree": 10, "disagree": 0}, "mean_difference": 0.216, "mean_absolute_difference_as_percent_of_the_mean_size": 2.2, "mean_absolute_difference_in_changes_between_members_as_percent_of_their_mean_size": 3.5}}}, {"quantity": "the threshold at 0 K of dissociative attachment, with the electron on what remains, in eV", "methods_and_checks": ["A threshold is the least energy that an electron has to bring for the parts at rest, with no barrier or resonance calculated, and a negative one means that the step gives out energy. Single points in PySCF, in a triple-zeta basis with diffuse functions (quadruple zeta for CCSD(T)), on ωB97X-D3(BJ) structures, with a shared spin–orbit shift and, unless the value is vertical, zero-point energy. A member may never have been made. Each ion has the lowest form that any start reached. Other isomers weren't searched for, and may lie lower. Thresholds of attachment aren't checked against measurements."], "members": [{"member": "e⁻ + BMe2(NC4H8) → BMe2⁻ + NC4H8", "ωB97M-V": 5.3, "PBE0-D3(BJ)": 5.22, "r²SCAN-D4": 5.06, "B2GP-PLYP-D3(BJ)": 5.33, "CCSD(T)": 5.2}, {"member": "e⁻ + AlMe2(NC4H8) → AlMe2⁻ + NC4H8", "ωB97M-V": 3.18, "PBE0-D3(BJ)": 3.02, "r²SCAN-D4": 3.0, "B2GP-PLYP-D3(BJ)": 3.25, "CCSD(T)": 3.14}, {"member": "e⁻ + GaMe2(NC4H8) → GaMe2⁻ + NC4H8", "ωB97M-V": 2.37, "PBE0-D3(BJ)": 2.32, "r²SCAN-D4": 2.23, "B2GP-PLYP-D3(BJ)": 2.52, "CCSD(T)": 2.49}, {"member": "e⁻ + InMe2(NC4H8) → InMe2⁻ + NC4H8", "ωB97M-V": 1.42, "PBE0-D3(BJ)": 1.33, "r²SCAN-D4": 1.19, "B2GP-PLYP-D3(BJ)": 1.47, "CCSD(T)": 1.46}, {"member": "e⁻ + SiMe2(NC4H8) → SiMe2⁻ + NC4H8", "ωB97M-V": 2.42, "PBE0-D3(BJ)": 2.38, "r²SCAN-D4": 2.28, "B2GP-PLYP-D3(BJ)": 2.54, "CCSD(T)": 2.45}], "agreement": {"margin": 0.05, "all methods": {"on_each_member's_sign": {"agree": 5, "disagree": 0}, "on_each_pair's_order": {"agree": 9, "disagree": 0, "too_close_to_tell": 1}}, "PBE0-D3(BJ) against ωB97M-V": {"on_each_member's_sign": {"agree": 5, "disagree": 0}, "on_each_pair's_order": {"agree": 9, "disagree": 0, "too_close_to_tell": 1}, "mean_difference": -0.084, "mean_absolute_difference_as_percent_of_the_mean_size": 2.9, "mean_absolute_difference_in_changes_between_members_as_percent_of_their_mean_size": 3.3}, "r²SCAN-D4 against ωB97M-V": {"on_each_member's_sign": {"agree": 5, "disagree": 0}, "on_each_pair's_order": {"agree": 9, "disagree": 0, "too_close_to_tell": 1}, "mean_difference": -0.186, "mean_absolute_difference_as_percent_of_the_mean_size": 6.3, "mean_absolute_difference_in_changes_between_members_as_percent_of_their_mean_size": 3.4}, "B2GP-PLYP-D3(BJ) against ωB97M-V": {"on_each_member's_sign": {"agree": 5, "disagree": 0}, "on_each_pair's_order": {"agree": 9, "disagree": 0, "too_close_to_tell": 1}, "mean_difference": 0.084, "mean_absolute_difference_as_percent_of_the_mean_size": 2.9, "mean_absolute_difference_in_changes_between_members_as_percent_of_their_mean_size": 3.6}, "CCSD(T) against ωB97M-V": {"on_each_member's_sign": {"agree": 5, "disagree": 0}, "on_each_pair's_order": {"agree": 9, "disagree": 0, "too_close_to_tell": 1}, "mean_difference": 0.01, "mean_absolute_difference_as_percent_of_the_mean_size": 2.2, "mean_absolute_difference_in_changes_between_members_as_percent_of_their_mean_size": 6.1}}}]}